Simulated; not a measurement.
{"formula": "Cd2OS", "space_group": "Cm", "property": "infrared spectrum", "method": {"name": "r²SCAN, from the harmonic vibrations at Γ and the Born charges", "program": "dft", "known_error": "In our tests of r²SCAN on 200 measured infrared and Raman lines of 41 crystals, half of the frequencies were within 1.6% and nine in ten within 7%, soft ones worst, but no intensity was compared with a measurement."}, "notes": ["By symmetry, the optical modes are 14A′ + 7A″, seen in both Raman and infrared spectra.", "Only a few kinds of bond are examined in naming a mode's motion, so it may also stretch others.", "The lines are at their harmonic, transverse frequencies. Stability away from Γ wasn't calculated. Intensities are areas, averaged over directions and for a mole of the formula as it's written. A relative one has the largest as 100. Brackets give the direction of the field that is absorbed. Only the main shares of the kinetic energy are given.", "The remaining notes are on the crystal's structure and ground state.", "The gap of an oxide of Zn, Cd, In or tetravalent Sn in r²SCAN is often half the real one."], "caution": "Some of these results are doubtful; see the notes after them.", "values": {"infrared_active_lines": 21, "strongest_line_cm-1": 354, "its_intensity_km_per_mol": 350, "total_intensity_km_per_mol": 1870, "highest_polar_longitudinal_frequency_cm-1": 468, "lines": [{"frequency_cm-1": 36, "symmetry": "A′ (⊥ b)", "relative_intensity": 0, "raman_active": true, "kinetic_energy": "Cd 86%"}, {"frequency_cm-1": 41, "symmetry": "A″ (∥ b)", "relative_intensity": 0, "raman_active": true, "kinetic_energy": "Cd 84%"}, {"frequency_cm-1": 65, "symmetry": "A″ (∥ b)", "relative_intensity": 0, "raman_active": true, "kinetic_energy": "Cd 89%"}, {"frequency_cm-1": 70, "symmetry": "A″ (∥ b)", "relative_intensity": 0, "raman_active": true, "kinetic_energy": "Cd 91%"}, {"frequency_cm-1": 74, "symmetry": "A′ (⊥ b)", "relative_intensity": 0, "raman_active": true, "kinetic_energy": "Cd 92%"}, {"frequency_cm-1": 86, "symmetry": "A′ (⊥ b)", "relative_intensity": 0, "raman_active": true, "kinetic_energy": "Cd 92%"}, {"frequency_cm-1": 133, "symmetry": "A′ (⊥ b)", "relative_intensity": 0, "raman_active": true, "kinetic_energy": "Cd 97%"}, {"frequency_cm-1": 143, "symmetry": "A′ (⊥ b)", "relative_intensity": 3, "raman_active": true, "kinetic_energy": "Cd 97%"}, {"frequency_cm-1": 167, "symmetry": "A′ (⊥ b)", "relative_intensity": 0, "raman_active": true, "kinetic_energy": "Cd 95%"}, {"frequency_cm-1": 233, "symmetry": "A″ (∥ b)", "relative_intensity": 76, "raman_active": true, "kinetic_energy": "S 78%, Cd 20%"}, {"frequency_cm-1": 241, "symmetry": "A′ (⊥ b)", "relative_intensity": 90, "raman_active": true, "kinetic_energy": "S 76%, Cd 19%"}, {"frequency_cm-1": 244, "symmetry": "A′ (⊥ b)", "relative_intensity": 95, "raman_active": true, "kinetic_energy": "S 75%, Cd 18%"}, {"frequency_cm-1": 247, "symmetry": "A″ (∥ b)", "relative_intensity": 2, "raman_active": true, "kinetic_energy": "S 83%, Cd 17%"}, {"frequency_cm-1": 270, "symmetry": "A′ (⊥ b)", "relative_intensity": 1, "raman_active": true, "kinetic_energy": "S 81%"}, {"frequency_cm-1": 283, "symmetry": "A′ (⊥ b)", "relative_intensity": 10, "raman_active": true, "kinetic_energy": "S 88%"}, {"frequency_cm-1": 354, "symmetry": "A″ (∥ b)", "relative_intensity": 100, "raman_active": true, "kinetic_energy": "O 88%", "motion": "stretches Cd–O"}, {"frequency_cm-1": 362, "symmetry": "A′ (⊥ b)", "relative_intensity": 55, "raman_active": true, "kinetic_energy": "O 82%", "motion": "stretches Cd–O"}, {"frequency_cm-1": 370, "symmetry": "A″ (∥ b)", "relative_intensity": 0, "raman_active": true, "kinetic_energy": "O 92%", "motion": "stretches Cd–O"}, {"frequency_cm-1": 382, "symmetry": "A′ (⊥ b)", "relative_intensity": 15, "raman_active": true, "kinetic_energy": "O 85%", "motion": "stretches Cd–O"}, {"frequency_cm-1": 421, "symmetry": "A′ (⊥ b)", "relative_intensity": 83, "raman_active": true, "kinetic_energy": "O 90%", "motion": "stretches Cd–O"}, {"frequency_cm-1": 442, "symmetry": "A′ (⊥ b)", "relative_intensity": 4, "raman_active": true, "kinetic_energy": "O 95%", "motion": "stretches Cd–O"}]}, "structure": {"cell": {"a": 12.881, "b": 3.899, "c": 6.564, "beta": 102.65}, "sites": [["Cd", "2a", 0, 0, 0], ["Cd", "2a", 0.2127, 0, 0.697], ["Cd", "2a", 0.4479, 0, 0.4121], ["Cd", "2a", 0.7349, 0, 0.1439], ["O", "2a", 0.1714, 0, 0.003], ["O", "2a", 0.9079, 0, 0.2484], ["S", "2a", 0.4148, 0, 0.7768], ["S", "2a", 0.6493, 0, 0.4601]], "relaxed_in": "r²SCAN", "starting_structure": "a calculated one from the Alexandria database"}, "ground_state": {"method": "r²SCAN", "program": "dft", "energy_above_hull_meV_per_atom": 82, "magnetic_order": "none"}, "notes_on_the_results": {"notes": ["The second strongest line, at 244 cm⁻¹, is 95% as strong as the strongest, so a small error could make them change places.", "The Born charges, as means over directions and each element's atoms, are 2.32 for Cd, −2.54 for O and −2.10 for S.", "The remaining notes are on the crystal's structure and ground state.", "Another structure of this formula, one from Alexandria in space group I-42d, lies 10 meV per atom below the crystal."]}, "run_times": {"this_property": ["r²SCAN DFPT Γ-point phonons, permittivity and Born charges with their ground state (8 atoms, 240 k-points, further k-points of its own for the field's response): 2.5 min on 16 vCPUs (AMD EPYC)."]}}